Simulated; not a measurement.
{"formula": "CuSO4", "space_group": "P-42c", "property": "orbital make-up of the electronic states", "method": {"name": "r²SCAN+U (U = 3 eV on Cu), with Löwdin's projections of the states", "program": "our DFT code", "known_error": "In our tests on eleven compounds of Cr to Ni, VASP's U, which acts on other orbitals than our DFT code's, gave the d states 1 to 9 points more of the valence edge, in one made the lowest empty state another band's, and moved the d states' centre up by up to 0.4 eV and the anion's p down by up to 0.6 in the five where those were compared, while another choice of orbitals often changes a share by 10 to 60% of itself."}, "notes": ["Our DFT code projects the states on free atoms' orbitals, made orthogonal by Löwdin's method, and our own script averages over energy, so counts and shares are approximate.", "A shell's centre is the mean energy of the middle 80% of its filled states, over all its element's atoms, and its marks are the means around their 10% and 90% points. Its count includes its share of the bonds, so a formally empty shell has one too.", "What a shell has below the lowest energy that is counted, as in the 2s bands of N, O and F, is left out, so its count can be short.", "Energies are from the valence-band top, and states are counted down to −12 eV. A shell may have gaps between its marks, so its centre is a mean and needn't be a level. Weight in a distant band can pull a mark far out, and the centre too.", "The U lowers the filled states of the shell that it acts on and raises the empty ones, so these figures depend on its size.", "The shares of the highest filled and the lowest empty state are means over any states that are degenerate with them. Those within 0.3 eV can differ, since a flatter band nearby can outweigh that state.", "The rest of the states lies in shells that aren't named, such as most elements' outer s, or in no orbital, as between the atoms. Most metals' empty p shells aren't projected on, so their neighbours' counts and shares take in part of that weight.", "The remaining notes are on the crystal's structure and ground state.", "In our tests on ten oxides and oxychlorides of divalent Cu, the gap in r²SCAN with a U missed measured ones by 0.4 eV on average, and was from 1.0 too narrow to 0.4 too wide.", "r²SCAN+U can choose the wrong magnetic order, or give one to a crystal that really has none."], "caution": "The crystal's structure or ground state is in some doubt; see the notes after the results.", "structure": {"cell": {"a": 4.929, "c": 6.359}, "sites": [["Cu", "2e", 0, 0, 0], ["S", "2b", 0.5, 0, 0.25], ["O", "8n", 0.1751, 0.3238, 0.6177]], "relaxed_in": "r²SCAN+U (U = 3 eV on Cu)", "starting_structure": "a calculated one from the Alexandria database"}, "values": {"filled_shells": {"Cu 3d": {"electrons_per_atom": 9.2, "centre_eV": -3.48, "lower_mark_eV": -5.6, "upper_mark_eV": -1.5}, "S 3p": {"electrons_per_atom": 1.2, "centre_eV": -6.36, "lower_mark_eV": -7.5, "upper_mark_eV": -3.3}, "O 2p": {"electrons_per_atom": 4.9, "centre_eV": -3.13, "lower_mark_eV": -7.3, "upper_mark_eV": -0.5}}, "shares_within_0.3_eV_of_the_valence_band_top_percent": {"O 2p": 87, "Cu 3d": 12, "the rest": 1}, "shares_within_0.3_eV_of_the_conduction_band_bottom_percent": {"Cu 3d": 69, "O 2p": 25, "S 3p": 1, "the rest": 5}, "shares_of_the_highest_filled_state_percent": {"O 2p": 86, "Cu 3d": 13, "the rest": 1}, "shares_of_the_lowest_empty_state_percent": {"Cu 3d": 69, "O 2p": 22, "S 3p": 2, "the rest": 7}}, "ground_state": {"method": "r²SCAN+U", "program": "our DFT code", "energy_above_hull_meV_per_atom": 114, "magnetic_order": "antiferromagnetic"}, "notes_on_the_results": {"notes": ["The remaining notes are on the crystal's structure and ground state.", "The crystal's relaxation moved far from the starting structure.", "The crystal lies 114 meV per atom above another structure of this formula, a measured one (COD 9009830) in space group Pnma.", "The electrons with a U may settle in several states, and this is the lowest that a search found in this cell."]}, "run_times": {"this_property": ["Our DFT code, r²SCAN+U single point with density of states (12 atoms, 100 k-points, 1,089-point k-mesh for the density of states, spin-polarised): 19 s on 16 vCPUs (AMD EPYC)."]}}